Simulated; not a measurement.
{"material": "amorphous Al₆₀Hf₂₈Si₁₂ oxynitride with 44% N", "nominal_atomic_percent": {"Al": 25.07, "Hf": 11.7, "N": 25.62, "O": 32.6, "Si": 5.01}, "how_its_cells_were_made": "The learned potential PET-MAD-S 1.6 cooled 6 melts of about 100 atoms (starting temperature 3900 to 4400 K) at 85 to 97 K/ps, with its pressure corrected to DFT's, to 45% of their starting temperature, and then to 300 K in a few ps. VASP, in r²SCAN+rVV10 without spin, then relaxed each glass's atoms and volume at 0 K. Springs kept the hot anions from pairing. So fast a quench leaves more disorder than a real glass has, and the composition may really crystallise or unmix.", "cell": "Number 4 of 6. One cell's values scatter about the glass's.", "atoms_in_the_cell": {"Al": 26, "Hf": 12, "N": 26, "O": 34, "Si": 5}, "structure": {"method": "A learned potential's quench, last relaxed in r²SCAN+rVV10 by our DFT code.", "cubic_cell_side_angstrom": 10.619, "positions_angstrom": {"Al": [[9.3, 0.79, 0.33], [1.58, 2.79, 0.17], [10.18, 6.99, 0.06], [5.98, 1.72, 2.91], [10.58, 9.42, 5.9], [8.56, 9.66, 9.2], [2.07, 8.11, 3.76], [1.55, 10.38, 1.43], [4.73, 8.21, 5.68], [7.42, 8.47, 6.48], [6.2, 8.23, 9.41], [3.79, 6.74, 8.29], [7.39, 8.89, 1.35], [1.77, 7.82, 6.87], [1.43, 2.52, 5.49], [7.27, 9.7, 3.77], [8.66, 6.77, 3.0], [10.28, 2.15, 8.24], [0.44, 9.72, 9.0], [9.61, 4.26, 4.61], [4.36, 9.61, 2.76], [6.33, 5.89, 7.43], [0.25, 2.14, 2.6], [10.06, 9.81, 3.02], [2.8, 10.59, 7.22], [4.2, 1.59, 5.08]], "Hf": [[9.58, 6.37, 6.54], [6.55, 2.67, 10.61], [1.22, 5.05, 8.89], [5.37, 4.54, 3.07], [5.75, 0.16, 7.83], [3.69, 2.97, 8.08], [6.54, 3.03, 6.23], [4.11, 0.41, 10.57], [2.52, 5.41, 5.4], [8.69, 4.13, 1.55], [8.78, 1.52, 5.16], [1.19, 5.51, 1.84]], "N": [[10.44, 0.53, 1.74], [5.53, 2.84, 4.45], [10.05, 5.46, 9.73], [8.57, 8.66, 2.83], [9.22, 8.29, 6.41], [7.44, 4.7, 10.44], [8.33, 3.55, 5.6], [8.08, 5.78, 7.81], [2.46, 1.41, 1.08], [9.84, 0.49, 9.13], [4.22, 0.78, 3.36], [1.3, 2.96, 8.95], [7.22, 5.7, 2.42], [7.03, 7.53, 0.24], [3.32, 5.13, 8.98], [3.37, 9.32, 1.21], [4.97, 5.48, 0.97], [3.41, 7.06, 6.51], [1.25, 9.54, 7.39], [3.52, 0.93, 8.68], [9.96, 10.55, 4.66], [0.94, 6.16, 7.18], [7.17, 9.2, 8.14], [1.74, 2.27, 3.63], [1.45, 7.0, 0.48], [9.84, 6.04, 1.76]], "O": [[8.97, 3.3, 8.56], [4.21, 5.37, 4.42], [5.23, 9.67, 9.65], [3.79, 8.52, 4.07], [1.12, 9.15, 2.72], [6.21, 7.13, 6.16], [2.61, 1.12, 5.87], [9.87, 8.44, 9.61], [8.05, 10.12, 0.25], [4.53, 3.19, 10.06], [7.43, 0.83, 3.59], [2.43, 4.35, 0.57], [0.69, 4.27, 5.04], [4.88, 1.79, 6.74], [10.58, 1.98, 6.46], [5.48, 6.83, 8.66], [7.37, 1.09, 6.49], [9.23, 6.0, 4.53], [3.08, 8.01, 9.24], [4.29, 9.67, 6.73], [6.79, 3.17, 2.09], [9.47, 3.01, 3.31], [1.14, 8.21, 5.22], [6.43, 9.31, 5.24], [6.07, 9.35, 2.47], [2.72, 3.64, 6.37], [8.53, 2.33, 0.49], [1.91, 6.35, 3.49], [5.49, 4.33, 7.38], [0.29, 3.43, 1.3], [4.0, 3.26, 2.32], [6.42, 1.59, 9.01], [1.48, 9.65, 10.39], [5.61, 1.2, 1.08]], "Si": [[6.61, 5.98, 0.78], [8.62, 4.8, 9.09], [3.93, 4.69, 10.53], [2.49, 8.31, 0.1], [3.08, 1.95, 2.64]]}}, "density": {"method": "The volume that VASP's r²SCAN+rVV10 gave after the learned potential's quench.", "known_error": "It was 4% from the measured density (root mean square) in 45 oxide glasses and dense films.", "g_per_cm3": 5.4}, "thermal_conductivity": {"method": "Calculated by the harmonic theory of Allen and Feldman, in r²SCAN+rVV10 without spin, by our plane-wave PAW DFT code. That relaxed the cell's atoms again at its volume, to 0.003 eV/Å, and found its force constants by perturbation theory, at 500 eV and Γ. They were interpolated to 4×4×4 wavevectors, with the long-ranged forces of the Born charges. A mode's diffusivity sums its couplings to the others by the heat flux, and we gave that sum's delta function a Gaussian's standard deviation of 1.4 meV, which is four spacings of the lower half of the modes. The modes have Bose–Einstein statistics, and the structure is frozen at every temperature. Anharmonicity, the long free paths of sound waves, any electrons' heat and a film's interfaces are left out.", "known_error": "It usually reads low, and it failed its check on films. For about 55 bulk oxide glasses at room temperature, it gave a median 0.8 of the measured value, and 0.65 to 1.1 for eight in ten. About a quarter of those were measured as diffusivities, which we multiplied by our own heat capacities. For 19 oxide and nitride films the median was 0.8 too, but that range was 0.5 to 1.6, and it predicted the changes between one laboratory's films no better than assuming none. In–Zn and In–Ga–Zn oxides read 0.45 to 0.75, and no oxide of Hf or Zr could be checked. Other temperatures are nearly unchecked, and the cold values can be much lower still, as Si₃N₄'s was at 100 K.", "at_300_k_w_per_m_k": 0.941, "along_x_y_and_z_at_300_k_w_per_m_k": [1.02, 0.828, 0.977], "by_temperature_w_per_m_k": {"100 K": 0.36, "150 K": 0.565, "200 K": 0.727, "250 K": 0.85, "300 K": 0.941, "400 K": 1.06, "500 K": 1.13, "600 K": 1.17}}, "dielectric_response": {"method": "Perturbation theory in r²SCAN+rVV10 by our DFT code, on a shifted 2×2×2 mesh, with the ions' part from the harmonic modes at Γ. One soft mode can dominate that part in a cell.", "known_error": "These weren't themselves checked against measurements. In 356 oxide cells both constants were a median 2% above those of a method in VASP, whose static constant erred by about 25% against measured oxides. That one was 1.6 to 1.8 times too high for five of nine films with much La or Zr, and only 0.4 to 0.6 of the four highest measured constants, those of Nb₂O₅, SrTa₂O₆, LaLuO₃ and a bismuth borate.", "electronic_dielectric_constant": 4.11, "static_dielectric_constant": 13.4, "mean_born_charges_e": {"Al": 2.78, "Hf": 4.51, "N": -2.57, "O": -2.22, "Si": 3.16}}, "run_times": ["r²SCAN+rVV10 relaxation, perturbation theory with a field and Allen–Feldman sums in our DFT code (103 atoms): 486 s on 16 vCPUs (AMD EPYC)."]}